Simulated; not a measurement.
{"formula": "HfZrN2", "space_group": "R-3m", "property": "electric field gradients and quadrupole couplings", "method": {"name": "r²SCAN", "program": "dft", "known_error": "In our tests on 74 crystals, 83 quadrupole couplings of various elements lay typically 10% from the measured ones, and within 25% four times in five, though small ones can be far off."}, "notes": ["The gradients are for atoms at rest. Vzz is the tensor's principal value of largest size. A coupling is the size of eQVzz/h, for the isotope's tabulated quadrupole moment Q (Stone, IAEA, INDC(NDS)-0833, 2021).", "Spin–orbit coupling is left out, which can move the gradients at and beside Hf. In our tests it moved some heavy elements' by next to nothing, and Bi's in Bi₂Se₃ by over half."], "caution": "Some of these results are doubtful; see the notes after them.", "structure": {"cell": {"a": 3.216, "c": 15.854}, "sites": [["Hf", "3a", 0, 0, 0], ["Zr", "3b", 0, 0, 0.5], ["N", "6c", 0, 0, 0.2538]], "relaxed_in": "r²SCAN", "starting_structure": "a calculated one from the Materials Project"}, "values": {"sites": {"Hf": {"Vzz_1e21_V_per_m2": 1.94, "asymmetry": 0.0, "isotope": "177Hf", "quadrupole_coupling_size_MHz": 158, "highest_NQR_line_MHz": 33.9}, "Zr": {"Vzz_1e21_V_per_m2": -1.04, "asymmetry": 0.0, "isotope": "91Zr", "quadrupole_coupling_size_MHz": 4.42, "highest_NQR_line_MHz": 1.32}, "N": {"Vzz_1e21_V_per_m2": 0.01}}}, "ground_state": {"method": "r²SCAN", "program": "dft", "energy_above_hull_meV_per_atom": 50, "magnetic_order": "none"}, "notes_on_the_results": {"notes": ["By Löwdin's projections, N's p orbital along the axis of Vzz holds 1.42 electrons, and the two across it 1.42 each on average. These counts move charge from anions to cations, so they compare only between sites with like neighbours, and to about 0.03 electron. In our tests an imbalance of under 0.2 electron followed the gradient poorly.", "At Hf and Zr, a coarser mesh of k-points may change the gradient by up to a quarter, or by 0.04 × 10²¹ V/m² where it is small.", "At N the asymmetry comes out as 0.00, with Vzz along c, and 14N's coupling and highest NQR line as 0.0045 and 0.0034 MHz. Only Vzz is given as a value, and it shows only that the gradient is near zero, since in a metal so small a one may be mostly the k-mesh's noise.", "The remaining notes are on the crystal's structure and ground state.", "The crystal lies 50 meV per atom above another structure of this formula, one from Alexandria in space group P6_3/mmc."]}, "run_times": {"this_property": ["r²SCAN single point with electric field gradients (4 atoms, 21,952 k-points): 15 s on 16 vCPUs (AMD EPYC).", "r²SCAN single point with electric field gradients (4 atoms, 8,788 k-points): 27 s on 4 vCPUs (AMD EPYC).", "r²SCAN single point (4 atoms, 5,324 k-points): 23 s on 4 vCPUs (AMD EPYC).", "Together these used 7.3 vCPU-minutes."]}}